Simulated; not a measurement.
{"formula": "CeYCu2O2S2", "space_group": "P4mm", "property": "band gap", "method": {"name": "HSE06, without phonons or spin–orbit coupling", "program": "dft", "known_error": "We have no test on such magnets, and in our tests on 44 magnetic insulators of 3d metals HSE06 missed the measured gap by 0.7 eV on average."}, "notes": ["The least direct gap is taken within one spin.", "The remaining notes are on the crystal's structure and ground state.", "r²SCAN leaves the 4f electron of trivalent Ce at the Fermi level, which can make an insulator a metal. A partly filled 4f shell has several states in r²SCAN, and a calculation can end in one that is up to 0.1 eV per atom above the lowest.", "r²SCAN can choose the wrong magnetic order, or give one to a crystal that really has none."], "caution": "The crystal's structure or ground state is in some doubt; see the notes after the results.", "structure": {"cell": {"a": 3.875, "c": 8.412}, "sites": [["Ce", "1a", 0, 0, 0], ["Y", "1b", 0.5, 0.5, 0.2843], ["Cu", "2c", 0.5, 0, 0.6406], ["O", "2c", 0.5, 0, 0.1536], ["S", "1a", 0, 0, 0.4753], ["S", "1b", 0.5, 0.5, 0.8105]], "relaxed_in": "r²SCAN", "starting_structure": "a calculated one from the Open Quantum Materials Database"}, "values": {"band_gap_eV": 2.51, "gap_type": "indirect, but nearly direct", "valence_top_at": "Z", "conduction_bottom_at": "Γ", "least_direct_gap_eV": 2.52, "least_direct_gap_at": "Γ"}, "ground_state": {"method": "r²SCAN", "program": "dft", "energy_above_hull_meV_per_atom": null, "band_gap_eV": 0.25, "magnetic_order": "ferromagnetic", "kind_of_order_is_decided_in_this_method": false}, "notes_on_the_results": {"notes": ["Both edges belong to the majority spin.", "The ground state has less symmetry than the structure that is given, so an edge may lie at only some of the k-points that this structure makes equivalent.", "The remaining notes are on the crystal's structure and ground state.", "The magnetic order is undecided, since the lowest states are too close to rank with confidence.", "An order of the f orbitals shifts atoms by up to 0.02 Å, which is averaged out in the structure that is given.", "The f electrons can settle in several states here, and a plain start needn't reach the lowest. So after a first relaxation and search of the magnetic orders, the DFT code searched for it, on coarse settings and with no symmetry imposed. The r²SCAN structure and order were then found again, starting from that search's orbitals, which may have less symmetry than the structure that is given. A lower state may still exist, as in a larger cell. The crystal isn't compared with competing phases, since their orbitals weren't searched in that way."]}, "run_times": {"this_property": ["HSE06 single point with band energies, 3 runs (8 atoms, 60 k-points, bands at 6 k-points, spin-polarised): 6.7 to 58 min each on 16 vCPUs (Intel Xeon), summing to 88 min.", "HSE06 single point with band energies, with its SCF unconverged, 3 runs (8 atoms, 60 k-points, bands at 6 k-points, spin-polarised): 2.1 to 3.9 min each on 16 vCPUs (Intel Xeon), summing to 8.8 min.", "PBEsol+U single point (8 atoms, 18 k-points, spin-polarised): 35 s on 4 vCPUs (Intel Xeon).", "PBEsol+U single point (8 atoms, 18 k-points, spin-polarised): 9 s on 16 vCPUs (Intel Xeon).", "PBEsol+U search for the lowest filling of the orbitals (8 atoms, 18 k-points, spin-polarised, light settings): 39 s on 4 vCPUs (Intel Xeon).", "Together these used 26 vCPU-hours."]}}